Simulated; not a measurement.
{"formula": "Rb2NpS4", "space_group": "I4/mmm", "property": "Bader charges", "method": {"name": "r²SCAN+rVV10, with Bader's analysis of the density", "program": "our DFT code", "known_error": "In our tests on over 100 crystals, our DFT code's and VASP's mean charges of an element differed by 0.01 e in the median, and by about 0.3 e at most, in perchlorates, where our DFT code's match a calculation with all the electrons."}, "notes": ["A Bader charge is not an oxidation state: in a salt it's usually smaller, and in an alloy it also counts how the atoms share the space.", "Our own script averages the atoms' charges, and gives any maximum of the density on a bond between two like atoms of a non-metal or metalloid to those atoms.", "The values leave out spin–orbit coupling.", "The remaining notes are on the crystal's structure and ground state.", "A partly filled 5f shell has several states in r²SCAN, and a calculation can end in one that is up to 0.1 eV per atom above the lowest, with another gap and another ranking of the magnetic orders.", "The ground state's moments on neptunium are the spins alone, without the orbital moments that spin–orbit coupling brings. The real moments on neptunium, and their order, may be quite different, or they may vanish.", "r²SCAN puts the filled 5f levels of neptunium too high and the empty ones too low, so the real gap may be much wider than r²SCAN's.", "The ground state's two gaps alone don't show whether spin–orbit coupling has inverted the bands.", "With spin–orbit coupling a gap in r²SCAN+rVV10 is usually too narrow, unless the bands are inverted, so it needn't be nearer the real one than the gap without.", "r²SCAN+rVV10 can choose the wrong magnetic order, or give one to a crystal that really has none."], "structure": {"cell": {"a": 5.129, "c": 16.317}, "sites": [["Rb", "4e", 0, 0, 0.3545], ["Np", "2a", 0, 0, 0], ["S", "4c", 0, 0.5, 0], ["S", "4e", 0, 0, 0.1497]], "relaxed_in": "r²SCAN+rVV10", "starting_structure": "a calculated one from the Alexandria database"}, "values": {"mean_charges_e": {"Rb": 0.84, "Np": 1.98, "S": -0.91}, "mean_basin_volumes_Å3": {"Rb": 28.9, "Np": 17.1, "S": 33.7}}, "ground_state": {"method": "r²SCAN+rVV10", "program": "our DFT code", "energy_above_hull_meV_per_atom": 117, "magnetic_order": "antiferromagnetic"}, "notes_on_the_results": {"notes": ["The basins leave out 2% of the cell, where the density is under 0.001 electrons per bohr³."]}, "run_times": {"this_property": ["Our DFT code, r²SCAN+rVV10 single point with Bader charges (14 atoms, 200 k-points, spin-polarised): 25 s on 16 vCPUs (AMD EPYC)."]}}